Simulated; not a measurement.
{"formula": "Rb4PtO2", "space_group": "R-3m", "property": "effective masses", "method": {"name": "r²SCAN+rVV10 without spin–orbit coupling or phonons, as the bare bands' conductivity masses, averaged over each edge's carriers at 300 K", "program": "The DFT code and BoltzTraP2 26.3.1", "known_error": "We have no test on bands as narrow as its holes', whose masses depend strongly on the functional, and whose real carriers often hop as small polarons, while in our tests the electrons' masses of 12 semiconductors were 8% off HSE06's."}, "notes": ["A carrier's mass is the harmonic mean over directions.", "The distance to the next band is the least at one k-point, among the states within 0.1 eV of the edge.", "Spin–orbit coupling on its heavy atoms can change the masses markedly.", "Coordinates of k are in the reciprocal axes of the conventional cell.", "The remaining notes are on the crystal's structure and ground state.", "In our tests on compounds of Rh, Ir, Pd, Pt or Au with oxygen or a halogen, the gap in r²SCAN+rVV10 was typically 30 to 50% narrower than HSE06's, which may itself be too wide.", "With spin–orbit coupling a gap in r²SCAN+rVV10 is usually too narrow, so it needn't be nearer the real one than the gap without."], "values": {"electron_mass_mₑ": 1.4, "electron_masses_by_direction_mₑ": {"in the ab plane": 1.6, "along c": 1.1}, "electron_density_of_states_mass_mₑ": 1.5, "effective_density_of_conduction_states_at_300_K_per_cm3": 4.4e+19, "conduction_bottom_at": "Γ", "distance_to_the_next_conduction_band_eV": 1.89, "hole_mass_mₑ": 19, "hole_masses_by_direction_mₑ": {"in the ab plane": 17, "along c": 25}, "hole_density_of_states_mass_mₑ": 27, "effective_density_of_valence_states_at_300_K_per_cm3": 3.5e+21, "valence_top_at": "zone-boundary point k = (0.5, 0, 0.5)", "distance_to_the_next_valence_band_eV": 0.0}, "structure": {"cell": {"a": 5.111, "c": 22.211}, "sites": [["Rb", "6c", 0, 0, 0.2128], ["Rb", "6c", 0, 0, 0.3914], ["Pt", "3a", 0, 0, 0], ["O", "6c", 0, 0, 0.0933]], "relaxed_in": "r²SCAN+rVV10", "starting_structure": "a calculated one from the Alexandria database"}, "ground_state": {"method": "r²SCAN+rVV10", "program": "dft", "energy_above_hull_meV_per_atom": 47, "magnetic_order": "none"}, "run_times": {"this_property": ["r²SCAN+rVV10 single point with band energies, 2 runs (7 atoms, 64 k-points): 6 s (bands at 40 k-points) and 11 s (bands at 86 k-points) on 4 vCPUs (Intel Xeon).", "r²SCAN+rVV10 single point with band energies, 3 runs (7 atoms, 64 k-points): from 10 s (bands at 196 k-points) to 13 s (bands at 320 k-points) on 16 vCPUs (Intel Xeon), summing to 34 s.", "BoltzTraP2, band interpolation and Boltzmann transport (7 atoms, 3 bands, 282 irreducible k-points): 5 s on 4 vCPUs (Intel Xeon).", "Together these used 11 vCPU-minutes."]}}